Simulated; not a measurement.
{"formula": "Na3BiCr2S6", "space_group": "C2/m", "property": "relaxed structure and formation energy", "method": {"name": "r²SCAN", "program": "dft", "known_error": "On compounds other than oxides and halides in our tests, it missed measured formation enthalpies by 0.06 eV per atom and volumes by 1.6% on average. Its competing phases and elements may have used any of our builds. Put on one zero, their energies agreed within 0.13 meV per atom in nine of ten, but about one magnetic run in fifty ended in another state."}, "notes": ["A learned potential took the relaxation's first steps, and DFT finished it. No distortion of lower symmetry was looked for, except any that an order of spins or orbitals brings, so the crystal may be unstable against one.", "The values with spin–orbit coupling rest on a further run, with no atom moved and the spins started along c. All the others leave it out. In our tests on four compounds of Pb, formation energies lay 0.12 eV per atom below measured enthalpies on average without the coupling, and 0.03 below with it.", "The hull is built from a list of measured and predicted phases of these elements, in the same method. Most of those were relaxed by a learned potential and then loosely by DFT, which in a few left the potential's cell as it was.", "In our tests the cohesive energies of 22 transition metals missed by 0.4 eV per atom on average, and a compound carries its elements' errors in proportion.", "Without spin–orbit coupling, which lowers free atoms of Tl, Pb, Bi and Po, the cohesive energy is too high.", "A label such as Na1 counts that element's sites, in the structure's order.", "Our list of phases has no other structure of this formula, so none was compared.", "r²SCAN can choose the wrong magnetic order, or give one to a crystal that really has none."], "caution": "Some of these results are doubtful; see the notes after them.", "structure": {"cell": {"a": 6.476, "b": 11.235, "c": 6.933, "beta": 108.57}, "sites": [["Na", "2a", 0, 0, 0], ["Na", "4g", 0, 0.3408, 0], ["Bi", "2d", 0, 0.5, 0.5], ["Cr", "4h", 0, 0.1675, 0.5], ["S", "4i", 0.2035, 0, 0.7114], ["S", "8j", 0.2443, 0.1844, 0.2894]], "relaxed_in": "r²SCAN", "before_relaxation": {"source": "a calculated one from the Alexandria database", "space_group": "C2/m", "cell": {"a": 6.495, "b": 11.271, "c": 6.99, "beta": 108.54}, "sites": [["Na", "2a", 0, 0, 0], ["Na", "4g", 0, 0.341, 0], ["Bi", "2d", 0, 0.5, 0.5], ["Cr", "4h", 0, 0.1675, 0.5], ["S", "4i", 0.2012, 0, 0.709], ["S", "8j", 0.2441, 0.1852, 0.2921]]}}, "values": {"formation_energy_eV_per_atom": -1.086, "energy_above_hull_meV_per_atom": 53, "cohesive_energy_eV_per_atom": 3.6, "band_gap_eV": 1.11, "gap_is_direct": false, "least_direct_gap_eV": 1.21, "density_g_per_cm3": 3.99, "volume_Å3_per_atom": 19.93, "magnetic_order": "ferromagnetic", "kind_of_order_is_decided_in_this_method": false, "net_moment_μB_per_formula_unit": 6.0, "formation_energy_with_spin_orbit_eV_per_atom": -1.055, "band_gap_with_spin_orbit_eV": 1.08, "dimensions_of_bonding": 3, "is_polar": false, "nearest_neighbours_Å": {"Cr–S": 2.47, "Na–S": 2.72, "Bi–S": 2.76}, "neighbours": {"Na1": "6 S (2 at 2.72 and 4 at 2.97 Å) [NaS₆ octahedron, angles 77 to 103°]", "Na2": "6 S (2 at 2.76, 2 at 2.91 and 2 at 2.99 Å) [NaS₆ octahedron, angles 76 to 104°]", "Bi": "6 S at 2.76 Å [BiS₆ octahedron, angles 83 to 97°]", "Cr": "6 S (2 at 2.47, 2 at 2.48 and 2 at 2.49 Å) [CrS₆ octahedron, angles 82 to 95°]", "S1": "2 Cr at 2.49 Å, 3 Na (1 at 2.72 and 2 at 2.91 Å) and 1 Bi at 2.76 Å", "S2": "2 Cr at 2.47 and 2.48 Å (98° apart), 3 Na (1 at 2.76, 1 at 2.97 and 1 at 2.99 Å) and 1 Bi at 2.76 Å"}, "shortest_distances_of_other_pairs_Å": {"Na–Na": 3.58, "Cr–Cr": 3.73, "Bi–Cr": 3.74, "Na–Bi": 3.9, "Na–Cr": 3.92}, "lowest_mixture_of_other_formulas": [{"formula": "NaCrS2", "space_group": "R-3m", "share_of_atoms": 0.667, "formation_energy_eV_per_atom": -1.269, "structure_is_from": "the Materials Project"}, {"formula": "NaBiS2", "space_group": "R-3m", "share_of_atoms": 0.333, "formation_energy_eV_per_atom": -0.878, "structure_is_from": "the Materials Project"}], "energy_above_that_mixture_meV_per_atom": 53}, "notes_on_the_results": {"notes": ["Another state ties with parallel spins, which are shown by convention.", "Through its 6 S, each Na shares edges with 6 Na, 2 Bi and 4 Cr, and corners with 2 Bi and 4 Cr. Through its 6 S, Bi shares edges with 6 Na and 6 Cr, and corners with 6 Na. Through its 6 S, Cr shares edges with 6 Na, 3 Bi and 3 Cr, and corners with 6 Na.", "The formation energy is relative to bcc Na, rhombohedral Bi, antiferromagnetic bcc Cr and orthorhombic S₈.", "The magnetic order is undecided, since the lowest states are too close to rank with confidence.", "The gap depends on the order: in r²SCAN and on the same k-points, another state, with opposed spins and no net moment, has a gap that is 0.26 eV wider.", "The band gap is indirect, from the zone-boundary point k = (0, 0, 0.5) to a point near k = (0.16, 1, 0.36). Both edges of the gap belong to the majority spin. The least direct gap within one spin lies at the zone-boundary point k = (0, 0, 0.5). Here k is in the reciprocal axes of the conventional cell.", "Without a U, the gap in r²SCAN of a compound with moments on an open d shell can be several times too narrow."]}, "run_times": {"relaxation_and_ground_state": ["The learned potential PET-OMat, first guess at the structure, which DFT may not use (12 atoms): 8 s on 4 vCPUs (Intel Xeon).", "r²SCAN single point, 13 runs: from 5 s (12 atoms, 36 k-points, light settings) to 29 s (24 atoms, 20 k-points, spin-polarised, light settings) on 4 vCPUs, summing to 3.0 min.", "r²SCAN single point, 8 runs (spin-polarised): from 7 s (24 atoms, 24 k-points, light settings) to 28 s (24 atoms, 96 k-points) on 16 vCPUs (Intel Xeon), summing to 2.2 min.", "r²SCAN relaxation (12 atoms, 36 k-points, spin-polarised, 6 steps): 14 s on 16 vCPUs (Intel Xeon).", "r²SCAN single point with band energies, 2 runs (12 atoms, 192 k-points, spin-polarised): 20 s (bands at 34 k-points) and 23 s (bands at 99 k-points) on 16 vCPUs (Intel Xeon).", "r²SCAN single point with band energies (12 atoms, 3×3×3 k-mesh, bands at 17 k-points, spin-polarised): 8 s on 4 vCPUs (AMD EPYC).", "r²SCAN+SOC single point with band energies (12 atoms, 3×3×3 k-mesh, bands at 17 k-points): 15 s on 16 vCPUs (Intel Xeon).", "Together these used 67 vCPU-minutes."]}}